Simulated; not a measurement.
{"formula": "Zn(O2)F2", "space_group": "P2/c", "property": "a calculation that gave no result", "of": {"calculation": "the phonons' Boltzmann equation", "settings": {"functional": "r2SCAN", "temperature": 300, "grain": 100}}, "method": {"name": "the phonons' Boltzmann equation, for the crystal as relaxed in r²SCAN+rVV10", "program": "dft"}, "notes": ["The remaining notes are on the crystal's structure and ground state.", "A non-collinear magnetic order, of which none was calculated, may be lower.", "Where the moments lie on non-metals, the gap in r²SCAN+rVV10 can be far narrower than a hybrid functional's.", "r²SCAN+rVV10 can choose the wrong magnetic order, or give one to a crystal that really has none."], "caution": "Some of these results are doubtful; see the notes after them.", "structure": {"cell": {"a": 8.045, "b": 3.092, "c": 5.378, "beta": 90.67}, "sites": [["Zn", "2e", 0, 0.2492, 0.25], ["O", "4g", 0.425, 0.1895, 0.248], ["F", "4g", 0.121, 0.2509, 0.9189]], "relaxed_in": "r²SCAN+rVV10", "starting_structure": "a calculated one from the Alexandria database"}, "ground_state": {"method": "r²SCAN+rVV10", "program": "dft", "energy_above_hull_meV_per_atom": 60, "magnetic_order": "antiferromagnetic"}, "notes_on_the_results": {"notes": ["Those differ slightly, which adds to the error of any difference between the runs, and can by itself fail a check.", "The conductivity isn't settled, since in 13 of the 35 pairs of displaced supercells the electrons settled with other magnetic moments than the crystal's at rest.", "The remaining notes are on the crystal's structure and ground state.", "The crystal's relaxation began in space group P-3m1 with 5 atoms in the primitive cell, and didn't keep that symmetry."]}, "run_times": {"this_calculation": ["Drawing of randomly displaced supercells: 2 s on 4 vCPUs (AMD EPYC).", "r²SCAN+rVV10 single point, 73 runs (spin-polarised): from 11 s (60 atoms, 4 k-points) to 40 s (100 atoms, 6 k-points) on 16 vCPUs (AMD EPYC), summing to 23 min.", "r²SCAN+rVV10 single point (100 atoms, 2 k-points, spin-polarised): 3.6 min on 16 vCPUs (AMD EPYC).", "Together these used 7.2 vCPU-hours."]}}